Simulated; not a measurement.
{"step": "NH3* → NH2* + H*", "covered_by": "(Cp)*, 3 in the cell, or 1.9 a nm²", "abbreviations": {"Cp": "cyclopentadienyl, C5H5"}, "face": "Rh(111)", "about": "Part of a network of reactions for the thermal atomic layer deposition of Rh on itself. The slab was cut from the crystal at rev-vdW-DF2's lattice (a = 3.811 Å), and is 6.6 Å thick, with its lowest 50% of atoms held. In rev-vdW-DF2's tests of this slab with Cl, CO and an adatom, a finer k-mesh than the energies' moved an energy of adsorption by up to 0.01 eV (0.6%), a wider cell (where the site was the same) by 0.04 eV (2.1%), and more held layers by 0.06 eV (3.0%), where the percentages are of those energies' mean size. The clean slab has no moment in rev-vdW-DF2, but r²SCAN+rVV10 has a magnetic state that is 3 meV an atom lower, which isn't used.", "method": "Plane-wave PAW DFT in our DFT code. rev-vdW-DF2 made the structures and vibrations, from starts that learned potentials proposed, and r²SCAN+rVV10, optB88-vdW and RPBE are single points on those structures. optB88-vdW is close kin to rev-vdW-DF2, so their agreement shows little. RPBE has no dispersion, so it binds large fragments too weakly, to the slab and to each other. A star marks what is adsorbed. Energies are electronic, with no zero-point energy unless they say so. PET-MAD ran with D3 dispersion. The slab is Rh100, with its lowest 50 atoms held, in a cell of 1.57 nm² by 22.5 Å, with a dipole correction. Its k-mesh is 2×2 shifted for structures and 3×3 for energies, which are extrapolated from a Gaussian smearing of 0.2 eV. Each energy had a search for lower electronic states. rev-vdW-DF2's also tested for a magnet, and the other methods have spin only where it found one. In a bond or a structure the slab's atoms are marked (s) and the layer's (l), and z is from the slab's highest atom under the layer alone. Atoms count as bonded within 1.22 times the sum of their covalent radii plus 0.1 Å, and hollows of different stacking aren't told apart. Wavenumbers are with the slab held still, so by the reduced mass the stretch of a bond to one of its atoms is too low, by up to about half where that atom is much the lighter. The layer is held still too, so the stretch of a heavy atom's bond to one of its light atoms can be several times too low. The layer's copies are spectators, and whatever the equation names is added to them. Every structure has that same count, which stay whole on the slab but are arranged anew, and its energy is taken against the layer alone, as its own search arranged it, which needn't be the lowest way. What is added can squeeze the spectators into the rest of a small cell, which can cost more than on a wide face at this coverage. Only a metal atom that is added, bare or in a complex, may bond to spectators, and not if one of its ligands is their like. Any other bond to one counts as another species, and so as another step. Whether such a layer would form, or last at a process's temperature, isn't tested here. Each reactant and product is at its lowest found, in a cell of its own with the whole layer.", "the_layer_alone_in_rev-vdW-DF2": {"copies_by_their_bonds": {"C to 1 Rh (×5)": 3}}, "search": "The learned potential PET-MAD began 18 scans and 40 guesses with the bonds half made, tried tops in 112 further arrangements of the spectators, and refined the lowest. DFT tried 3 of its lowest paths, and a lower one may exist. Moves between sites, of the spectators too, are taken to be faster than the step.", "known_errors": ["Against 15 barriers of small molecules on Ru, Rh, Ir and NiAl, derived from measurements (three are those of functionals that match molecular beams, one of them RPBE), the mean absolute error was 0.41 eV (46% of the mean size) in rev-vdW-DF2, 0.50 (55%) in r²SCAN+rVV10, 0.35 (39%) in optB88-vdW and 0.16 (18%) in RPBE. On average rev-vdW-DF2 put the 7 from the gas 0.56 eV (77%) too low, the 5 splittings on the surface 0.29 eV (31%) too low and the 3 recombinations 0.28 eV (22%) too high. In rev-vdW-DF2, 29 differences between them of over 0.2 eV (0.87 on average) were 58% off, and 86% had the right sign. So rev-vdW-DF2 missed our pass mark (0.2 eV and 25%, with differences under 50% off and 85% right in sign). RPBE met it. Trends between faces are barely tested. No measured case had a halogen, a precursor or a large ligand, or was on Mo or a silicide.", "That check is of clean faces. Among spectators only two values were checked, water's binding among O on Ru and CO's barrier to burning among O on Rh (with 0.44 of a layer, against the measured 0.5), and the mean absolute error was 0.18 eV (20% of the mean size) in rev-vdW-DF2, 0.33 (37%) in r²SCAN+rVV10, 0.18 (21%) in optB88-vdW and 0.27 (30%) in RPBE. These are too few for a pass.", "A lower arrangement may exist. A fragment that is no step's reactant has seldom had such a start.", "Of 161 random states and tops on covered faces, a search twice as long from another seed found one lower by over 0.1 eV for 29 (18%), by 1.12 eV at most, and only a higher one for 25. It found one for 1 of the 2 that had none.", "In 14 random cases with no spin in the narrower cells, VASP's r²SCAN+rVV10 gave the saddles' heights over their two ends within 0.008 eV of this program's on average (1.0% of their mean size), and 0.04 eV at worst."], "outcome": "The top is a saddle that was converged on DFT's forces, with a negative curvature along its mode. DFT relaxations from its two sides gave the structures before and after it. Those could stop at 0.05 eV/Å, so either may be a shelf and no true minimum.", "top_above_the_reactants_eV": {"covered": {"rev-vdW-DF2": 1.27, "r²SCAN+rVV10": 1.33, "optB88-vdW": 1.31, "RPBE": 1.36, "range": "0.09 eV, 7% of their mean size (0.06 eV without RPBE)"}, "clean": {"rev-vdW-DF2": 1.37, "r²SCAN+rVV10": 1.38, "optB88-vdW": 1.42, "RPBE": 1.52}}, "top_above_the_free_molecule_eV": {"covered": {"rev-vdW-DF2": 0.38, "r²SCAN+rVV10": 0.33, "optB88-vdW": 0.41, "RPBE": 1.08, "range": "0.75 eV, 136% of their mean size (0.08 eV without RPBE)", "signs": "agree"}, "clean": {"rev-vdW-DF2": 0.23, "r²SCAN+rVV10": 0.12, "optB88-vdW": 0.29, "RPBE": 0.93}}, "top_above_the_products_eV": {"covered": {"rev-vdW-DF2": 1.19, "r²SCAN+rVV10": 1.35, "optB88-vdW": 1.17, "RPBE": 1.15, "range": "0.20 eV, 16% of their mean size (0.18 eV without RPBE)"}, "clean": {"rev-vdW-DF2": 1.23, "r²SCAN+rVV10": 1.33, "optB88-vdW": 1.24, "RPBE": 1.22}}, "reaction_energy_eV": {"covered": {"rev-vdW-DF2": 0.08, "r²SCAN+rVV10": -0.01, "optB88-vdW": 0.14, "RPBE": 0.21, "range": "0.22 eV, 200% of their mean size (0.15 eV without RPBE)", "signs": "too near zero to tell"}, "clean": {"rev-vdW-DF2": 0.13, "r²SCAN+rVV10": 0.05, "optB88-vdW": 0.19, "RPBE": 0.29}}, "rise_of_the_top_from_the_clean_face_eV": {"rev-vdW-DF2": 0.15, "r²SCAN+rVV10": 0.22, "optB88-vdW": 0.12, "RPBE": 0.15, "range": "0.10 eV, 62% of their mean size (0.10 eV without RPBE)", "signs": "agree"}, "rates": {"about": "By transition-state theory, at kT/h over the highest in free energy of the top and the two sides, with no tunnelling, diffusion or count of equivalent paths. Where two fragments meet, a constant is per site, and is to be multiplied by both coverages. The adsorbate's atoms vibrate harmonically on a rigid slab, with imaginary modes and those under 50 cm⁻¹ raised to that, which understates the entropy of what is loosely bound. They leave out the layer's own vibrations and the entropy of its arrangements.", "°C": [200, 300, 400], "forward": {"rev-vdW-DF2_zero_point_change_to_the_top_eV": -0.27, "rev-vdW-DF2_prefactor_over_the_top_at_300_°C_per_s": "3.4e+12", "log10_rate_constant_per_s": {"rev-vdW-DF2": [1.8, 3.7, 5.1], "r²SCAN+rVV10": [1.2, 3.2, 4.7], "optB88-vdW": [1.4, 3.4, 4.8], "RPBE": [0.9, 3.0, 4.5], "range": [0.9, 0.7, 0.6], "range_without_RPBE": [0.6, 0.5, 0.4]}}, "backward": {"rev-vdW-DF2_zero_point_change_to_the_top_eV": -0.12, "rev-vdW-DF2_prefactor_over_the_top_at_300_°C_per_s": "4.9e+13", "log10_rate_constant_per_s": {"rev-vdW-DF2": [2.1, 4.2, 5.7], "r²SCAN+rVV10": [0.5, 2.9, 4.6], "optB88-vdW": [2.3, 4.4, 5.9], "RPBE": [2.5, 4.6, 6.0], "range": [2.0, 1.7, 1.4], "range_without_RPBE": [1.8, 1.5, 1.3]}}, "from_the_gas": {"about": "Of an ideal gas that is trapped at every collision, and then either leaves or takes this step, on 15 sites a nm². It assumes a free way to where the path begins, which may be a ready hole in the layer, so the real chance may be orders of magnitude lower.", "collisions_per_site_and_s_at_10_Pa": [20000.0, 18000.0, 16000.0], "log10_chance_per_collision_if_the_way_in_is_free": {"rev-vdW-DF2": [-5.1, -4.5, -4.1], "r²SCAN+rVV10": [-4.5, -4.1, -3.8], "optB88-vdW": [-5.4, -4.8, -4.4], "RPBE": [-12.5, -10.6, -9.3], "range": [8.0, 6.5, 5.5], "range_without_RPBE": [0.9, 0.7, 0.6]}}}, "in_rev-vdW-DF2": {"apart": {"NH3*": "N to 1 Rh", "H*": "H to 3 Rh", "NH2*": "N to 2 Rh"}, "along_the_path": {"before": {"eV_against_the_top_on_the_structures_mesh": -1.27, "parting_N1–H4_Å": 1.02, "bonded": "N to 1 Rh"}, "top": {"eV_against_the_top_on_the_structures_mesh": 0.0, "parting_N1–H4_Å": 1.66, "bonded": "N to 1 Rh; H to 2 Rh"}, "after": {"eV_against_the_top_on_the_structures_mesh": -1.18, "parting_N1–H4_Å": 4.35, "bonded": "N to 2 Rh; H to 3 Rh"}}, "at_the_top": {"bonds_to_the_slab_Å": {"N1–Rh(s)": [2.02], "H4–Rh(s)": [1.84, 1.86]}, "own_bonds_Å": {"N1–H2": 1.02, "N1–H3": 1.02}, "bader_charge_e": -0.21, "bader_charges_e": {"N1": -0.97, "H2": 0.35, "H3": 0.35, "H4": 0.05}, "work_function_eV": {"the_layer_alone": 4.02, "with_it": 3.88}, "wavenumbers_cm-1": "908i 117 161 331 412 467 523 675 883 1419 3343 3477", "to_the_nearest_spectators_Å": ["H4–H(l) 3.12", "H4–H(l) 3.84", "H2–H(l) 4.03"], "structure_Å": "N1 0.00 0.00 1.87; H2 0.85 0.15 2.41; H3 -0.84 0.15 2.42; H4 -0.03 -1.45 1.07; Rh(s) -0.02 0.59 -0.07; Rh(s) -1.37 -1.78 -0.15; Rh(s) 1.34 -1.77 -0.15; H(l) 1.24 -4.00 2.37; H(l) -3.37 -2.81 2.37; H(l) 4.55 1.75 2.37"}}, "notes": ["Some of the clean face's values are from a cell of another width."], "run_times": ["a search for a fragment's layers with the learned potential PET-MAD (160 atoms): 1,438 s on 16 vCPUs (AMD EPYC).", "anneals by molecular dynamics, and relaxations with a learned potential, and not DFT (130 atoms): 100 s on one shared H100.", "relaxations with a learned potential, and not DFT (130 atoms): 1 s on one shared H100.", "rev-vdW-DF2 relaxation of a slab in our DFT code, 4 runs (130 atoms): 118 to 147 s each on 16 vCPUs (AMD EPYC).", "rev-vdW-DF2 single point on a slab in our DFT code, with a search for lower electronic states, 4 runs (130 to 134 atoms): 82 to 2,368 s each on 16 vCPUs (AMD EPYC, Intel Xeon).", "a search for a fragment's poses with the learned potential PET-MAD (104 atoms): 98 s on 16 vCPUs (AMD EPYC).", "a search for a step's saddles with the learned potential PET-MAD, 2 runs (104 to 134 atoms): 1,232 to 2,263 s each on 16 vCPUs (AMD EPYC).", "a search for a fragment's poses among spectators with the learned potential PET-MAD (134 atoms): 403 s on 16 vCPUs (Intel Xeon).", "rev-vdW-DF2 search for a saddle and its ends in our DFT code, with the learned potential PET-MAD choosing the steps (134 atoms): 2,716 s on 16 vCPUs (Intel Xeon).", "r²SCAN+rVV10 single point on a slab in our DFT code, with a search for lower electronic states, 2 runs (130 to 134 atoms): 276 to 442 s each on 16 vCPUs (AMD EPYC).", "optB88-vdW single point on a slab in our DFT code, with a search for lower electronic states, 2 runs (130 to 134 atoms): 110 to 140 s each on 16 vCPUs (AMD EPYC).", "RPBE single point on a slab in our DFT code, with a search for lower electronic states, 2 runs (130 to 134 atoms): 90 to 123 s each on 16 vCPUs (AMD EPYC).", "rev-vdW-DF2 force constants of an adsorbate by finite differences in our DFT code (134 atoms): 2,310 s on 16 vCPUs (Intel Xeon)."]}